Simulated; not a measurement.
{"formula": "SrCa2Te3", "space_group": "P-3m1", "property": "Seebeck coefficient against doping and temperature", "of": {"carriers": "electrons"}, "method": {"name": "Boltzmann equation at a constant relaxation time, on HSE06's bands with spin–orbit coupling, as our own script fitted them to its levels and r²SCAN's", "program": "The DFT code and BoltzTraP2 26.3.1", "known_error": "In our only tests with gaps over 1 eV in r²SCAN, on three oxides and TiCoSb, whose gaps reach 2.2 eV, it fell short of all 14 measured coefficients, typically by a third. Our checks add no k-points between the lines that a note describes, so a value can occasionally be off by several times what they show, above all where many bands cross near an edge, as in a supercell."}, "notes": ["Each mass is that of one parabolic band with as many electrons and the same conductivity or Seebeck coefficient.", "The values without an axis are for grains of all orientations side by side.", "While one sign of carrier conducts, the coefficient depends on how the relaxation time changes with energy, and not on its length. The second set of values has scattering in proportion to the density of states, which in doped crystals missed measurements by more, nearly always falling short, and sometimes had the wrong sign.", "The highest power factor is sought among the dopings of 10¹⁷ to 10²¹ per cm³ that give the coefficient the carriers' own sign, and leave the Fermi level within 0.5 eV of the gap.", "Doping only moves the Fermi level in the static crystal's bands, which is crude at 10²¹ per cm³. Phonon drag and polarons are left out, and whether the crystal can be so doped or so heated isn't calculated.", "The remaining notes are on the crystal's structure and ground state.", "The gap in r²SCAN+rVV10 is typically 20 to 30% too narrow, by our tests.", "With spin–orbit coupling a gap in r²SCAN+rVV10 is usually too narrow, so it needn't be nearer the real one than the gap without."], "structure": {"cell": {"a": 4.564, "c": 11.18}, "sites": [["Sr", "1a", 0, 0, 0], ["Ca", "2d", "1/3", "2/3", 0.3384], ["Te", "1b", 0, 0, 0.5], ["Te", "2d", "1/3", "2/3", 0.8222]], "relaxed_in": "r²SCAN+rVV10", "starting_structure": "a calculated one from the Open Quantum Materials Database"}, "values": {"net_doping_per_cm3": [1e+18, 1e+19, 1e+20, 1e+21], "seebeck_coefficient_microvolt_per_K": {"300 K": [-477, -282, -111, -28], "600 K": [-567, -370, -183, -56], "900 K": [-621, -423, -232, -81]}, "seebeck_coefficient_with_scattering_by_density_of_states_microvolt_per_K": {"300 K": [-432, -239, -79, -16], "600 K": [-520, -323, -141, -33], "900 K": [-572, -374, -185, -50]}, "seebeck_coefficient_by_axis_microvolt_per_K": {"a": {"300 K": [-477, -282, -111, -28], "600 K": [-567, -370, -183, -56], "900 K": [-621, -424, -232, -82]}, "c": {"300 K": [-477, -282, -111, -28], "600 K": [-567, -370, -182, -55], "900 K": [-620, -423, -231, -78]}}, "conductivity_over_relaxation_time_1e18_per_ohm_m_s": {"300 K": [0.082, 0.81, 8.0, 70], "600 K": [0.079, 0.79, 7.7, 69], "900 K": [0.076, 0.76, 7.5, 69]}, "conductivity_over_relaxation_time_by_axis_1e18_per_ohm_m_s": {"a": {"300 K": [0.081, 0.81, 7.9, 70], "600 K": [0.079, 0.78, 7.7, 69], "900 K": [0.076, 0.76, 7.5, 69]}, "c": {"300 K": [0.082, 0.82, 8.0, 70], "600 K": [0.079, 0.79, 7.8, 69], "900 K": [0.077, 0.76, 7.5, 68]}}, "undoped_seebeck_coefficient_microvolt_per_K": {"900 K": -294}, "undoped_seebeck_coefficient_with_scattering_by_density_of_states_microvolt_per_K": {"900 K": -104}, "undoped_seebeck_coefficient_by_axis_microvolt_per_K": {"a": {"900 K": -293}, "c": {"900 K": -295}}, "undoped_conductivity_over_relaxation_time_1e18_per_ohm_m_s": {"900 K": 2.8e-05}, "undoped_conductivity_over_relaxation_time_by_axis_1e18_per_ohm_m_s": {"a": {"900 K": 2.8e-05}, "c": {"900 K": 2.8e-05}}, "undoped_carriers_of_each_sign_per_cm3": {"900 K": 220000000000000.0}, "fermi_level_above_the_conduction_band_bottom_eV": {"300 K": [-0.08, -0.01, 0.08, 0.38], "600 K": [-0.21, -0.09, 0.05, 0.38], "900 K": [-0.37, -0.19, 0.01, 0.36]}, "conductivity_mass_in_electron_masses": {"300 K": [0.35, 0.35, 0.35, 0.4], "600 K": [0.36, 0.36, 0.36, 0.41], "900 K": [0.37, 0.37, 0.38, 0.41]}, "seebeck_mass_in_electron_masses": {"300 K": [0.88, 0.88, 0.88, 0.94], "600 K": [0.89, 0.89, 0.89, 0.94], "900 K": [0.9, 0.9, 0.9, 0.94]}, "highest_power_factor_over_relaxation_time_1e10_W_per_m_K2_s": {"300 K": 10, "600 K": 28, "900 K": 50}, "doping_at_that_power_factor_per_cm3": {"300 K": 7e+19, "600 K": 2e+20, "900 K": 4e+20}, "seebeck_coefficient_at_that_power_factor_microvolt_per_K": {"300 K": -133, "600 K": -132, "900 K": -134}, "gap_of_these_bands_eV": 2.01}, "ground_state": {"method": "r²SCAN+rVV10", "program": "dft", "energy_above_hull_meV_per_atom": 6, "magnetic_order": "none"}, "notes_on_the_results": {"notes": ["The bands are r²SCAN's, corrected by a fit to HSE06's own levels at 38 k-points. Near the edges the fit misses a point that is left out of it by about 2 meV, on average.", "The bands have a gap of 2.01 eV, against a gap of 1.69 eV in r²SCAN with spin–orbit coupling.", "Within 0.3 eV of their bottom, the conduction bands have minima at M (3 valleys). Valleys with a barrier of under 15 meV between them count as one. Where two bands cross, the interpolation can make the crossing look like a valley.", "The sums count the calculated bands' states within 1.2 eV of the band edges, with BoltzTraP2's limit on the Fermi function's argument (fd._FD_XMAX) set to 60. For the second set, our script finds the mean squared velocity at each energy in bins of 0.005 meV, on up to eight randomly shifted k-meshes.", "BoltzTraP2 interpolated the bands from 481 k-points that symmetry leaves distinct, and misses further points near the edges by about 1 meV. The crystal's lattice planes lie up to 11.2 Å apart, so each k-point near a band edge was put on a line of 12 across the zone, at right angles to those planes. As a check, the sums were repeated with lines of half as many, and with a Fourier series that is smoother from one line to the next, each time with other random shifts. That changes the given tables of Seebeck coefficients and conductivities by 4% or less, with a coefficient's size taken as at least 86 μV/K and at most 500.", "The undoped values hang on the gap, and the coefficient above all on the assumption that electrons and holes have the same relaxation time. At 900 K they hold only for a perfect crystal, since a real one's defects can outnumber so few carriers. At 300 and 600 K so few carriers cross the gap that they aren't given."]}, "run_times": {"this_property": ["r²SCAN single point, 2 runs (6 atoms): 7 s (50 k-points) and 12 s (243 k-points) on 4 vCPUs (AMD EPYC).", "r²SCAN single point with band energies, 2 runs (6 atoms, 50 k-points): 10 s (bands at 20 k-points) and 15 s (bands at 52 k-points) on 4 vCPUs (AMD EPYC).", "r²SCAN+SOC single point with band energies, 3 runs (6 atoms, 50 k-points): from 18 s (bands at 31 k-points) to 36 s (bands at 110 k-points) on 16 vCPUs (Intel Xeon), summing to 86 s.", "r²SCAN+SOC single point with band energies, 2 runs (6 atoms, 50 k-points): 25 s (bands at 7 k-points) and 25 s (bands at 6 k-points) on 4 vCPUs (Intel Xeon).", "Gaussian-process model of a hybrid's correction to the bands, 3 runs: 1 to 2 s each on 4 vCPUs (AMD EPYC), summing to 5 s.", "HSE06+SOC single point with band energies, 2 runs (6 atoms, 36 k-points, light settings): 76 s (bands at 18 k-points) and 2.6 min (bands at 13 k-points) on 16 vCPUs.", "r²SCAN+SOC single point with band energies, 2 runs (6 atoms, 50 k-points, bands at 139 k-points): 84 s to 1.8 min each on 16 vCPUs (Intel Xeon).", "BoltzTraP2, band interpolation and Boltzmann transport, 3 runs (6 atoms, 7 bands): from 11 s (481 irreducible k-points) to 15 s (394 irreducible k-points) on 4 vCPUs (AMD EPYC), summing to 38 s.", "BoltzTraP2, band interpolation and search for valleys (6 atoms, 7 bands, 209 irreducible k-points): 4 s on 4 vCPUs (AMD EPYC).", "Together these used 2.4 vCPU-hours."]}}